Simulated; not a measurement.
{"fragment": "MoF6", "formula": "MoF6", "covered_by": "H*, 20 in the cell, or 14.8 a nm²", "face": "Mo₃Si(110)", "about": "Part of a network of reactions for the thermal atomic layer deposition of Mo3Si on itself. The slab was cut from the crystal at rev-vdW-DF2's lattice (a = 4.891 Å), and is 6.7 Å thick, with its lowest 44% of atoms held and Si outermost. In rev-vdW-DF2 it had the lowest surface energy of 15 endings of 5 low-index faces that aren't polar, each in its smallest cell, at chemical potentials midway between those of the film's equilibria with its two neighbouring solids. In rev-vdW-DF2's tests of this slab with Cl, CO and an adatom, a finer k-mesh than the energies' moved an energy of adsorption by up to 0.008 eV (0.5%), a wider cell (where the site was the same) by 0.005 eV (0.3%), and more held layers by 0.05 eV (3.1%), where the percentages are of those energies' mean size.", "method": "Plane-wave PAW DFT in our DFT code. rev-vdW-DF2 made the structures and vibrations, from starts that learned potentials proposed, and r²SCAN+rVV10, optB88-vdW and RPBE are single points on those structures. optB88-vdW is close kin to rev-vdW-DF2, so their agreement shows little. RPBE has no dispersion, so it binds large fragments too weakly, to the slab and to each other. A star marks what is adsorbed. Energies are electronic, with no zero-point energy unless they say so. PET-MAD ran with D3 dispersion. The slab is Mo48Si24, with its lowest 32 atoms held, in a cell of 1.35 nm² by 25 Å, with a dipole correction. Its k-mesh is 2×2 shifted for structures and 3×3 shifted for energies, which are extrapolated from a Gaussian smearing of 0.2 eV. Each energy had a search for lower electronic states. rev-vdW-DF2's also tested for a magnet, and the other methods have spin only where it found one. In a bond or a structure the slab's atoms are marked (s) and the layer's (l), and z is from the slab's highest atom under the layer alone. Atoms count as bonded within 1.22 times the sum of their covalent radii plus 0.1 Å, and hollows of different stacking aren't told apart. Wavenumbers are with the slab held still, so by the reduced mass the stretch of a bond to one of its atoms is too low, by up to about half where that atom is much the lighter. The layer is held still too, so the stretch of a heavy atom's bond to one of its light atoms can be several times too low. The layer's copies are spectators, and whatever the equation names is added to them. Every structure has that same count, which stay whole on the slab but are arranged anew, and its energy is taken against the layer alone, as its own search arranged it, which needn't be the lowest way. What is added can squeeze the spectators into the rest of a small cell, which can cost more than on a wide face at this coverage. Only a metal atom that is added, bare or in a complex, may bond to spectators, and not if one of its ligands is their like. Any other bond to one counts as another species, and so as another step. Whether such a layer would form, or last at a process's temperature, isn't tested here.", "the_layer_alone_in_rev-vdW-DF2": {"copies_by_their_bonds": {"H to 1 Mo": 8, "H to 3 Mo": 7, "H to 1 Si": 4, "H to 1 Mo and 1 Si": 1}}, "known_errors": ["Against 9 binding energies of H, O and small molecules on Ru, Rh and Ir, derived from measurements, the mean absolute error was 0.33 eV (29% of the mean size) in rev-vdW-DF2, 0.49 (43%) in r²SCAN+rVV10, 0.33 (29%) in optB88-vdW and 0.29 (25%) in RPBE. In rev-vdW-DF2, all of them were too strong. RPBE's error is mostly that of NH₃ and two alkanes, which it binds too weakly or not at all. In rev-vdW-DF2, 7 differences between them of over 0.2 eV (0.61 on average) were 25% off, and 100% had the right sign. So rev-vdW-DF2 missed our pass mark (0.2 eV and 25%, with differences under 50% off and 85% right in sign). Trends between faces are barely tested. No measured case had a halogen, a precursor or a large ligand, or was on Mo or a compound.", "In all 26 whole reactions that were checked against tabulated enthalpies (of metal halides, carbonyls and RuO₄), all four methods put the way from the gaseous precursor to the film too far uphill, by a mean 1.6 to 1.9 eV a molecule (47% to 57% of the mean size). Their spread doesn't show this error, and how it's shared among the steps is unknown.", "That check is of clean faces. Among spectators only two values were checked, water's binding among O on Ru and CO's barrier to burning among O on Rh (with 0.44 of a layer, against the measured 0.5), and the mean absolute error was 0.18 eV (20% of the mean size) in rev-vdW-DF2, 0.33 (37%) in r²SCAN+rVV10, 0.18 (21%) in optB88-vdW and 0.27 (30%) in RPBE. These are too few for a pass.", "A lower arrangement may exist. A fragment that is no step's reactant has seldom had such a start.", "Of 161 random states and tops on covered faces, a search twice as long from another seed found one lower by over 0.1 eV for 29 (18%), by 1.12 eV at most, and only a higher one for 25. It found one for 1 of the 2 that had none.", "In 14 random cases with no spin in the narrower cells, VASP's r²SCAN+rVV10 gave the saddles' heights over their two ends within 0.008 eV of this program's on average (1.0% of their mean size), and 0.04 eV at worst."], "search": "The learned potential PET-MAD relaxed 56 starts, and then 32 changes to the lowest. The starts brought the free molecule down onto the layer or into a hole in it, or took its poses from the clean face, so a lower form may lie behind a barrier. Another learned potential relaxed the lowest again. DFT relaxed 6 of the proposed structures.", "reaction": "MoF6(g) → MoF6*", "its_energy_eV": {"covered": {"rev-vdW-DF2": -1.85, "r²SCAN+rVV10": -2.56, "optB88-vdW": -2.08, "RPBE": -0.92, "range": "1.64 eV, 89% of their mean size (0.71 eV without RPBE)", "signs": "agree"}, "clean": {"rev-vdW-DF2": -1.98, "r²SCAN+rVV10": -2.59, "optB88-vdW": -2.22, "RPBE": -1.26}}, "rise_from_the_clean_face_eV": {"rev-vdW-DF2": 0.12, "r²SCAN+rVV10": 0.02, "optB88-vdW": 0.14, "RPBE": 0.34, "range": "0.32 eV, 206% of their mean size (0.12 eV without RPBE)", "signs": "too near zero to tell"}, "in_rev-vdW-DF2": {"bonded": "F to 1 Mo (×2); F to 1 Si", "bonded_on_the_clean_face": "F to 1 Si (×2); F to 1 Mo", "bonds_to_the_slab_Å": {"F2–Mo(s)": [2.21], "F3–Mo(s)": [2.25], "F5–Si(s)": [1.75]}, "own_bonds_Å": {"Mo1–F2": 2.06, "Mo1–F3": 1.99, "Mo1–F4": 1.85, "Mo1–F5": 2.19, "Mo1–F6": 1.87, "Mo1–F7": 1.84}, "bader_charge_e": -1.34, "bader_charges_e": {"Mo1": 2.56, "F2": -0.71, "F3": -0.68, "F4": -0.56, "F5": -0.83, "F6": -0.57, "F7": -0.55}, "work_function_eV": {"the_layer_alone": 5.22, "with_it": 5.83}, "moment_of_the_cell_μB": 1.51, "to_the_nearest_spectators_Å": ["F5–H(l) 2.70", "F2–H(l) 2.72", "F3–H(l) 2.73"], "structure_Å": "Mo1 0.00 0.00 2.75; F2 -0.22 -1.52 1.37; F3 -0.99 1.09 1.42; F4 -1.50 -0.56 3.68; F5 1.56 0.79 1.43; F6 0.18 1.49 3.87; F7 1.39 -1.01 3.41; Mo(s) -0.19 -1.66 -0.83; Mo(s) -1.03 1.24 -0.82; Si(s) 1.38 0.41 -0.27; H(l) 2.69 2.43 -0.40; H(l) -1.24 -3.26 -0.45; H(l) -2.27 3.50 1.28"}, "run_times": ["a search for a fragment's layers with the learned potential PET-MAD (104 atoms): 1,509 s on 16 vCPUs (AMD EPYC).", "anneals by molecular dynamics, and relaxations with a learned potential, and not DFT (92 atoms): 93 s on one shared H100.", "relaxations with a learned potential, and not DFT, 2 runs (92 to 99 atoms): 1 to 2 s each on one shared H100.", "rev-vdW-DF2 relaxation of a slab in our DFT code, 11 runs (92 to 99 atoms): 101 to 623 s each on 16 vCPUs (AMD EPYC, Intel Xeon).", "rev-vdW-DF2 single point on a slab in our DFT code, with a search for lower electronic states, 4 runs (92 to 99 atoms): 45 to 557 s each on 16 vCPUs (AMD EPYC, Intel Xeon).", "a search for a fragment's poses with the learned potential PET-MAD (79 atoms): 708 s on 16 vCPUs (AMD EPYC).", "a search for a fragment's poses among spectators with the learned potential PET-MAD (99 atoms): 393 s on 16 vCPUs (AMD EPYC).", "r²SCAN+rVV10 single point on a slab in our DFT code, with a search for lower electronic states, 2 runs (92 to 99 atoms): 319 to 560 s each on 16 vCPUs (AMD EPYC, Intel Xeon).", "optB88-vdW single point on a slab in our DFT code, with a search for lower electronic states, 2 runs (92 to 99 atoms): 59 to 1,233 s each on 16 vCPUs (AMD EPYC, Intel Xeon).", "RPBE single point on a slab in our DFT code, with a search for lower electronic states, 2 runs (92 to 99 atoms): 49 to 833 s each on 16 vCPUs (AMD EPYC, Intel Xeon).", "rev-vdW-DF2 force constants of an adsorbate by finite differences in our DFT code, 2 runs (99 atoms): 970 to 1,434 s each on 16 vCPUs (Intel Xeon)."]}